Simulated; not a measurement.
{"material": "amorphous B₁O₀.₆N₀.₆ on GaN", "family": "amorphous insulators on GaN and silicon carbide", "design": {"channel": "GaN", "host": "B", "guest": null, "share": 0.2, "nitrogen": 0.5}, "what": "one cell of amorphous B₁O₀.₆N₀.₆", "formula": "B65N39O39", "method": "Quenched from the melt with the learned potential PET-MAD, which also gave the vibrations, and relaxed with its cell in r²SCAN (our DFT code). The gap with vibrations is from one snapshot, so its difference from the gap at rest is noisy. A gap is at Γ. It passes over one filled level for every 20 anions, and up to as many empty ones that are spread over fewer than ten atoms. The optical permittivity is from r²SCAN in VASP.", "check_against_measurements": {"summary": "Barriers for holes were compared with 18 photoemission values from three groups, mostly of simple oxides on GaN. A change of insulator within one group's values was 0.63 eV off, against 1.03 eV for predicting no change, but among the metal oxides alone it was hardly better than predicting no change. Barriers for electrons failed the same check (1.6 eV off, no better than no change), and oxynitrides, the interface's own dipole and the other properties are unchecked.", "properties": {"barrier for holes": {"bar": "missed, with an error in a change of 0.63 eV, where 0.5 was allowed and predicting no change gives 1.03", "least_change_taken_as_resolved": "0.65 eV"}}, "failed": {"barrier for electrons": "an error in a change of 1.63 eV, against a bar of 0.50 and 1.60 for predicting no change"}}, "known_limit": "Against 12 measured cases on GaN and SiC, ten of this method's conduction edges were within about 0.8 eV, as often high as low. MgO's was about 3 eV too low, and that of an oxide of Al and Ti 1.5 eV too high. So a change in the barrier for electrons between insulators was no better than predicting none.", "caveats": ["By our own rule, a cell is partly crystallised if its cations' strongest Bragg peak is over half a perfect crystal's. Glassy ones have 0.15 to 0.4 of it, and some lie between.", "The hybrid's gaps of these glasses can miss those of real films by about 2 eV either way. Silica's is 9.9 eV against a measured 8.9 (Afanas'ev and Stesmans, 2000), and MgO's barriers on GaN are 2.3 eV for holes and 0.1 for electrons, against a measured 1.2 and 2.8 (Supardan and colleagues, 2019)."], "quench_ps": 13.8, "partly_crystallised": false, "density_g_cm3": 1.545, "optical_permittivity_zz": 2.588, "gap_ev": {"r2scan": 4.037, "hse06": 4.915, "dielectric_dependent_pbe0": 6.886, "dielectric_dependent_pbe0_with_vibrations": 6.391}, "cations": {"B": {"anions_around": 2.831, "median_bond_angstrom": 1.386}}, "largest_force_left_ev_angstrom": 0.03, "structure_from_learned_potential": {"lattice_angstrom": [[12.52, 0.0, 0.0], [0.0, 12.52, 0.0], [0.0, 0.0, 12.52]], "sites_fractional": [["O", 0.9214, 0.3939, 0.7353], ["N", 0.9416, 0.7399, 0.0482], ["N", 0.634, 0.3038, 0.8658], ["B", 0.4895, 0.9648, 0.0944], ["N", 0.3771, 0.2856, 0.6406], ["N", 0.6378, 0.1066, 0.681], ["B", 0.4695, 0.3356, 0.2484], ["B", 0.2046, 0.5954, 0.5829], ["O", 0.8973, 0.7178, 0.2396], ["O", 0.5105, 0.2631, 0.0132], ["O", 0.9045, 0.5034, 0.8866], ["N", 0.3385, 0.0839, 0.6583], ["B", 0.8292, 0.6535, 0.2999], ["B", 0.4561, 0.3128, 0.721], ["B", 0.3072, 0.7417, 0.504], ["O", 0.6868, 0.9219, 0.7098], ["O", 0.7626, 0.482, 0.4685], ["B", 0.0568, 0.2418, 0.3519], ["N", 0.6182, 0.5806, 0.0904], ["O", 0.5086, 0.6447, 0.5879], ["B", 0.6927, 0.8164, 0.7311], ["B", 0.3844, 0.1698, 0.601], ["B", 0.4137, 0.2789, 0.0599], ["N", 0.2802, 0.8534, 0.0095], ["B", 0.4811, 0.8027, 0.4147], ["B", 0.4858, 0.0917, 0.4436], ["B", 0.6364, 0.9609, 0.945], ["N", 0.7414, 0.9044, 0.9596], ["B", 0.5696, 0.9157, 0.4575], ["N", 0.3184, 0.6487, 0.0513], ["B", 0.8608, 0.5258, 0.4558], ["B", 0.9667, 0.4631, 0.8054], ["O", 0.7378, 0.3607, 0.7093], ["O", 0.4316, 0.1639, 0.5032], ["O", 0.5713, 0.6517, 0.9136], ["N", 0.2991, 0.1395, 0.2349], ["B", 0.0207, 0.9946, 0.0621], ["O", 0.0151, 0.2783, 0.4457], ["B", 0.3043, 0.1097, 0.7517], ["N", 0.5525, 0.9499, 0.0164], ["B", 0.0597, 0.3849, 0.1051], ["N", 0.2146, 0.6108, 0.6999], ["N", 0.0981, 0.8473, 0.6964], ["B", 0.359, 0.4433, 0.1347], ["B", 0.748, 0.7953, 0.9212], ["N", 0.5329, 0.8858, 0.3505], ["O", 0.3867, 0.5312, 0.1931], ["O", 0.0243, 0.8205, 0.8844], ["O", 0.1847, 0.3721, 0.9007], ["B", 0.157, 0.4718, 0.8701], ["N", 0.5516, 0.8133, 0.5088], ["O", 0.8361, 0.3079, 0.4892], ["N", 0.4376, 0.294, 0.834], ["B", 0.3286, 0.7304, 0.309], ["O", 0.6521, 0.3271, 0.4705], ["B", 0.6507, 0.6389, 0.0039], ["B", 0.1909, 0.8387, 0.6377], ["O", 0.8717, 0.5609, 0.0623], ["N", 0.7373, 0.6059, 0.2635], ["B", 0.2257, 0.3534, 0.0073], ["B", 0.1337, 0.6891, 0.2422], ["B", 0.0294, 0.7606, 0.6396], ["N", 0.9553, 0.4626, 0.473], ["B", 0.5161, 0.5574, 0.5316], ["B", 0.3063, 0.6266, 0.7554], ["B", 0.9232, 0.4948, 0.9944], ["B", 0.2771, 0.1382, 0.964], ["B", 0.0979, 0.5975, 0.7425], ["O", 0.0729, 0.7661, 0.1955], ["N", 0.5698, 0.0253, 0.4962], ["N", 0.4342, 0.9837, 0.1863], ["B", 0.3888, 0.0783, 0.2478], ["O", 0.1168, 0.9436, 0.0487], ["B", 0.2379, 0.2053, 0.284], ["N", 0.5192, 0.3386, 0.3346], ["N", 0.1691, 0.2717, 0.3352], ["N", 0.3987, 0.6392, 0.8032], ["B", 0.2962, 0.7551, 0.027], ["B", 0.4861, 0.645, 0.861], ["O", 0.8691, 0.2011, 0.1529], ["B", 0.5698, 0.7388, 0.59], ["B", 0.1943, 0.3705, 0.4007], ["N", 0.4654, 0.0713, 0.3354], ["N", 0.3766, 0.7586, 0.409], ["O", 0.0412, 0.4102, 0.2105], ["O", 0.2746, 0.635, 0.5125], ["O", 0.1022, 0.5851, 0.2223], ["N", 0.0772, 0.4978, 0.7918], ["O", 0.642, 0.7421, 0.6698], ["B", 0.3445, 0.2484, 0.8783], ["B", 0.6785, 0.5916, 0.1788], ["N", 0.2893, 0.451, 0.0456], ["B", 0.9692, 0.7401, 0.1623], ["O", 0.8268, 0.291, 0.8622], ["N", 0.0241, 0.6852, 0.7317], ["B", 0.2215, 0.9475, 0.0248], ["B", 0.0534, 0.7852, 0.7877], ["O", 0.2208, 0.7134, 0.3022], ["N", 0.87, 0.6364, 0.413], ["B", 0.8241, 0.9696, 0.0048], ["B", 0.6522, 0.0189, 0.7529], ["B", 0.0683, 0.4962, 0.4677], ["B", 0.9696, 0.8293, 0.9797], ["B", 0.5633, 0.38, 0.4293], ["N", 0.1314, 0.466, 0.3758], ["O", 0.1464, 0.3226, 0.0826], ["B", 0.8042, 0.1721, 0.0694], ["B", 0.8506, 0.6662, 0.0315], ["O", 0.6236, 0.0271, 0.8575], ["O", 0.2681, 0.0496, 0.0181], ["B", 0.8282, 0.3466, 0.7679], ["B", 0.9609, 0.1526, 0.1869], ["B", 0.7339, 0.2788, 0.9198], ["O", 0.3908, 0.7176, 0.2189], ["N", 0.407, 0.3404, 0.157], ["O", 0.7459, 0.7727, 0.8149], ["N", 0.3159, 0.2519, 0.9954], ["B", 0.324, 0.3371, 0.5608], ["N", 0.7507, 0.6981, 0.9872], ["B", 0.3706, 0.6318, 0.1551], ["N", 0.2799, 0.1559, 0.8479], ["B", 0.6083, 0.0669, 0.5903], ["O", 0.001, 0.1791, 0.2843], ["B", 0.4894, 0.9695, 0.2891], ["N", 0.9815, 0.7604, 0.5419], ["O", 0.9958, 0.4181, 0.0237], ["O", 0.7935, 0.0707, 0.0346], ["O", 0.5529, 0.3514, 0.6926], ["O", 0.1107, 0.5454, 0.5561], ["B", 0.7482, 0.3729, 0.4803], ["N", 0.9347, 0.9378, 0.0125], ["O", 0.2061, 0.5628, 0.9147], ["B", 0.9269, 0.7032, 0.4761], ["O", 0.0163, 0.0827, 0.1247], ["B", 0.5297, 0.2873, 0.9073], ["B", 0.2711, 0.5536, 0.0022], ["O", 0.7409, 0.2488, 0.0233], ["N", 0.2701, 0.8211, 0.5741], ["B", 0.0913, 0.4871, 0.2694], ["B", 0.6415, 0.3368, 0.7544], ["N", 0.2642, 0.3686, 0.4856], ["N", 0.5227, 0.4716, 0.48], ["B", 0.9349, 0.3478, 0.4713]]}, "structure_after_r2scan": {"lattice_angstrom": [[12.316, 0.101, -0.272], [0.101, 12.632, -0.287], [-0.272, -0.287, 12.954]], "sites_fractional": [["O", 0.9381, 0.3695, 0.7421], ["N", 0.9295, 0.7386, 0.0444], ["N", 0.6479, 0.3064, 0.8695], ["B", 0.5101, 0.976, 0.1278], ["N", 0.38, 0.3222, 0.646], ["N", 0.6055, 0.1024, 0.7193], ["B", 0.4807, 0.3506, 0.2508], ["B", 0.1961, 0.58, 0.5763], ["O", 0.8893, 0.7217, 0.229], ["O", 0.5309, 0.2752, 0.0123], ["O", 0.9089, 0.4886, 0.8821], ["N", 0.3049, 0.1328, 0.6572], ["B", 0.8237, 0.6549, 0.2807], ["B", 0.4585, 0.3337, 0.7309], ["B", 0.2885, 0.7355, 0.5113], ["O", 0.6247, 0.9166, 0.7466], ["O", 0.7543, 0.4831, 0.4387], ["B", 0.0842, 0.2498, 0.3152], ["N", 0.6172, 0.5651, 0.0656], ["O", 0.5183, 0.6298, 0.5749], ["B", 0.605, 0.8209, 0.7825], ["B", 0.3626, 0.2111, 0.6085], ["B", 0.4363, 0.2928, 0.06], ["N", 0.3008, 0.8664, 0.012], ["B", 0.4615, 0.8015, 0.4391], ["B", 0.4573, 0.0962, 0.4742], ["B", 0.6461, 0.9713, 0.9754], ["N", 0.7445, 0.8974, 0.9789], ["B", 0.5377, 0.9158, 0.497], ["N", 0.3251, 0.6627, 0.057], ["B", 0.8537, 0.5256, 0.4249], ["B", 0.9764, 0.4483, 0.8071], ["O", 0.7469, 0.3622, 0.7218], ["O", 0.4178, 0.1862, 0.5195], ["O", 0.5912, 0.5826, 0.8801], ["N", 0.3407, 0.171, 0.2256], ["B", 0.0448, 0.9889, 0.0145], ["O", 0.007, 0.2777, 0.3836], ["B", 0.285, 0.1384, 0.753], ["N", 0.5699, 0.9709, 0.0505], ["B", 0.0732, 0.3886, 0.1016], ["N", 0.2094, 0.5909, 0.6907], ["N", 0.0809, 0.8296, 0.7025], ["B", 0.3804, 0.4618, 0.1322], ["B", 0.7064, 0.7941, 0.9474], ["N", 0.5151, 0.8844, 0.3876], ["O", 0.3979, 0.5505, 0.1952], ["O", 0.0192, 0.7744, 0.8827], ["O", 0.1968, 0.3791, 0.9058], ["B", 0.1686, 0.4759, 0.873], ["N", 0.5243, 0.8122, 0.5397], ["O", 0.8327, 0.3092, 0.4436], ["N", 0.4458, 0.301, 0.838], ["B", 0.3119, 0.7317, 0.3208], ["O", 0.6492, 0.3393, 0.4836], ["B", 0.6502, 0.6102, 0.9786], ["B", 0.1733, 0.8276, 0.6464], ["O", 0.8702, 0.5581, 0.0469], ["N", 0.7332, 0.6038, 0.2395], ["B", 0.2447, 0.3663, 0.0083], ["B", 0.1215, 0.6838, 0.2411], ["B", 0.0197, 0.741, 0.6353], ["N", 0.95, 0.4612, 0.4365], ["B", 0.501, 0.5346, 0.5465], ["B", 0.307, 0.594, 0.7421], ["B", 0.9285, 0.4899, 0.9872], ["B", 0.293, 0.1517, 0.9655], ["B", 0.0956, 0.5805, 0.7341], ["O", 0.0671, 0.7603, 0.1877], ["N", 0.5292, 0.0242, 0.5363], ["N", 0.4538, 0.9907, 0.216], ["B", 0.4037, 0.09, 0.2651], ["O", 0.137, 0.9604, 0.9641], ["B", 0.2718, 0.2279, 0.2785], ["N", 0.5143, 0.3492, 0.3442], ["N", 0.1963, 0.2855, 0.3311], ["N", 0.4064, 0.5936, 0.7811], ["B", 0.3082, 0.7684, 0.0302], ["B", 0.5014, 0.5917, 0.8305], ["O", 0.917, 0.2039, 0.122], ["B", 0.5419, 0.735, 0.6122], ["B", 0.2153, 0.3844, 0.4008], ["N", 0.4403, 0.0656, 0.37], ["N", 0.3577, 0.7558, 0.4223], ["O", 0.0488, 0.4029, 0.2045], ["O", 0.2627, 0.629, 0.5142], ["O", 0.0881, 0.5811, 0.2218], ["N", 0.0831, 0.4932, 0.7967], ["O", 0.5774, 0.739, 0.7123], ["B", 0.3546, 0.2585, 0.8831], ["B", 0.6755, 0.585, 0.1543], ["N", 0.3094, 0.4653, 0.0434], ["B", 0.9597, 0.7402, 0.1542], ["O", 0.8402, 0.2685, 0.8555], ["N", 0.0171, 0.6638, 0.7167], ["B", 0.2442, 0.9624, 0.9973], ["B", 0.0432, 0.7599, 0.7835], ["O", 0.2048, 0.7075, 0.3097], ["N", 0.8629, 0.6361, 0.3911], ["B", 0.8401, 0.957, 0.0094], ["B", 0.623, 0.0213, 0.7909], ["B", 0.0643, 0.4939, 0.4501], ["B", 0.9695, 0.8107, 0.9711], ["B", 0.5496, 0.3724, 0.4452], ["N", 0.1364, 0.4705, 0.3696], ["O", 0.1691, 0.3388, 0.0826], ["B", 0.8349, 0.1647, 0.0572], ["B", 0.8444, 0.6611, 0.0195], ["O", 0.6331, 0.0395, 0.8944], ["O", 0.2923, 0.0622, 0.0146], ["B", 0.8406, 0.3309, 0.7719], ["B", 0.0092, 0.1474, 0.1505], ["B", 0.7494, 0.2669, 0.9147], ["O", 0.3732, 0.7323, 0.2337], ["N", 0.4335, 0.3617, 0.1533], ["O", 0.6106, 0.7956, 0.8834], ["N", 0.335, 0.2643, 0.998], ["B", 0.3715, 0.3828, 0.5495], ["N", 0.7406, 0.6879, 0.9736], ["B", 0.369, 0.6489, 0.1631], ["N", 0.2831, 0.17, 0.8555], ["B", 0.5687, 0.0642, 0.6307], ["O", 0.0665, 0.172, 0.2393], ["B", 0.4772, 0.9669, 0.3239], ["N", 0.9754, 0.744, 0.5371], ["O", 0.0074, 0.4216, 0.0218], ["O", 0.8176, 0.0593, 0.0439], ["O", 0.5575, 0.379, 0.7155], ["O", 0.1004, 0.5319, 0.5464], ["B", 0.7457, 0.3761, 0.4563], ["N", 0.951, 0.9234, 0.9943], ["O", 0.2196, 0.569, 0.9129], ["B", 0.9213, 0.6972, 0.4618], ["O", 0.051, 0.0701, 0.0868], ["B", 0.5427, 0.2938, 0.9088], ["B", 0.2853, 0.5653, 0.0018], ["O", 0.7619, 0.2328, 0.0117], ["N", 0.2518, 0.8129, 0.5838], ["B", 0.0923, 0.4839, 0.2661], ["B", 0.6503, 0.3479, 0.7676], ["N", 0.2829, 0.3885, 0.4858], ["N", 0.4789, 0.4365, 0.5169], ["B", 0.9322, 0.3477, 0.4208]]}, "run_times": ["r²SCAN and HSE06 on the channel's crystal in our DFT code (4 atoms): 11 s on 16 vCPUs (Intel Xeon).", "melt, quench and vibrations of the glass with PET-MAD, 6 runs (143 atoms): 3,389 to 4,560 s each on 4 vCPUs (AMD EPYC).", "r²SCAN relaxation of the glass in our DFT code, 6 runs (143 atoms): 222 to 706 s each on 16 vCPUs (AMD EPYC).", "levels of the glass in our DFT code, once with HSE06 and twice with dielectric-dependent PBE0, 6 runs (143 atoms): 237 to 457 s each on 16 vCPUs (AMD EPYC, Intel Xeon).", "melt and quench of the insulator on the channel with PET-MAD, 10 runs (327 atoms): 927 to 4,980 s each on 16 vCPUs (AMD EPYC, Intel Xeon).", "r²SCAN relaxation of the stack in our DFT code, 10 runs (417 atoms): 541 to 2,283 s each on 16 vCPUs (AMD EPYC, Intel Xeon)."]}